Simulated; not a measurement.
{"formula": "Sr3Mg11", "space_group": "Immm", "property": "Bader charges", "method": {"name": "r²SCAN, with Bader's analysis of the density", "program": "our DFT code", "known_error": "In our tests on over 100 crystals, our DFT code's and VASP's mean charges of an element differed by 0.01 e in the median, and by about 0.3 e at most, in perchlorates, where our DFT code's match a calculation with all the electrons."}, "notes": ["Sites are numbered by element in the order of the structure's list, and are given only where an element's atoms differ by 0.05 e or more.", "A Bader charge is not an oxidation state: in a salt it's usually smaller, and in an alloy it also counts how the atoms share the space.", "Our own script averages the atoms' charges, and gives any maximum of the density on a bond between two like atoms of a non-metal or metalloid to those atoms.", "Electrons between the atoms, as in an electride, count as an atom's unless the density has a maximum there."], "values": {"mean_charges_e": {"Sr": 1.25, "Mg": -0.34}, "charges_of_unlike_sites_e": {"Sr1": 1.28, "Sr2": 1.23, "Mg1": -0.67, "Mg2": 0.5, "Mg3": -0.7, "Mg4": -0.32}, "mean_basin_volumes_Å3": {"Sr": 23.9, "Mg": 30.8}}, "structure": {"cell": {"a": 5.167, "b": 10.448, "c": 15.203}, "sites": [["Sr", "2a", 0, 0, 0], ["Sr", "4i", 0, 0, 0.2958], ["Mg", "2d", 0.5, 0, 0.5], ["Mg", "4h", 0, 0.1819, 0.5], ["Mg", "8l", 0, 0.2875, 0.1288], ["Mg", "8l", 0, 0.352, 0.3312]], "relaxed_in": "r²SCAN", "starting_structure": "a calculated one from the Alexandria database"}, "ground_state": {"method": "r²SCAN", "program": "our DFT code", "energy_above_hull_meV_per_atom": 61, "magnetic_order": "none"}, "run_times": {"this_property": ["Our DFT code, r²SCAN single point with Bader charges (14 atoms, 288 k-points): 17 s on 16 vCPUs (AMD EPYC)."]}}